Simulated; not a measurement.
{"formula": "SiOF2", "space_group": "Pnna", "property": "electric field gradients and quadrupole couplings", "method": {"name": "r²SCAN+rVV10", "program": "dft", "known_error": "In our tests on 74 crystals, 83 quadrupole couplings of various elements lay typically 10% from the measured ones, and within 25% four times in five, though small ones can be far off."}, "notes": ["The gradients are for atoms at rest. Vzz is the tensor's principal value of largest size. A coupling is the size of eQVzz/h, for the isotope's tabulated quadrupole moment Q (Stone, IAEA, INDC(NDS)-0833, 2021).", "The remaining notes are on the crystal's structure and ground state.", "The gap of a halide in r²SCAN+rVV10 is typically 25 to 35% too narrow, by our tests."], "caution": "Some of these results are doubtful; see the notes after them.", "values": {"sites": {"Si": {"Vzz_1e21_V_per_m2": 1.22, "asymmetry": 0.92}, "O": {"Vzz_1e21_V_per_m2": 8.59, "asymmetry": 0.44, "Vzz_axis": "at 24° to its shortest bond (to Si)", "isotope": "17O", "quadrupole_coupling_size_MHz": 5.32, "highest_NQR_line_MHz": 1.54}, "F": {"Vzz_1e21_V_per_m2": 10.8, "asymmetry": 0.08}}}, "structure": {"cell": {"a": 4.6, "b": 4.613, "c": 12.118}, "sites": [["Si", "4c", 0.25, 0, 0.1745], ["O", "4d", 0.1063, 0.25, 0.25], ["F", "8e", 0.0107, 0.6431, 0.3994]], "relaxed_in": "r²SCAN+rVV10", "starting_structure": "a calculated one from the Alexandria database"}, "ground_state": {"method": "r²SCAN+rVV10", "program": "dft", "energy_above_hull_meV_per_atom": 63, "magnetic_order": "none"}, "notes_on_the_results": {"notes": ["By Löwdin's projections, O's p orbital along the axis of Vzz holds 1.59 electrons, and the two across it 1.80 each on average. These counts move charge from anions to cations, so they compare only between sites with like neighbours, and to about 0.03 electron. In our tests such counts followed large changes of a gradient, but not always those of about 10%.", "Where the asymmetry is near 1, Vzz's sign and axis say little.", "The remaining notes are on the crystal's structure and ground state.", "The crystal lies 63 meV per atom above another structure of this formula, one from our own calculations in space group P2_12_12_1."]}, "run_times": {"this_property": ["r²SCAN+rVV10 single point with electric field gradients (16 atoms, 168 k-points): 5 s on 16 vCPUs (AMD EPYC).", "r²SCAN+rVV10 single point (16 atoms, 168 k-points): 8 s on 16 vCPUs (AMD EPYC).", "Together these used 3.5 vCPU-minutes."]}}